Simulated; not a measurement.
{"material": "amorphous Zn₀.₈Ta₀.₂O₁.₃ on Si", "family": "amorphous insulators on silicon, germanium and other cubic channels", "design": {"channel": "Si", "host": "Zn", "guest": "Ta", "share": 0.2, "nitrogen": 0}, "what": "one periodic stack of amorphous Zn₀.₈Ta₀.₂O₁.₃ and Si(001), with two interfaces", "formula": "Ta12Zn48O94Si88", "method": "A stack is periodic, with two abrupt interfaces on Si(001), and has no native oxide, interlayer, hydrogen or fixed charge. The insulator has just enough extra anions to take the electrons of the faces' cut bonds. The insulator was melted and quenched between the faces by the learned potential PET-MAD, with every mass set to 25 u, under restraints that keep the channel whole, its back bonds free of anions, the anions apart and the film unpolarised. Then r²SCAN relaxed it for up to about eight steps at one k-point, with the channel's inner planes held, and lined up the two sides by the potentials at their atoms. The insulator's edges are medians over 6 cells of the glass alone, which PET-MAD quenched and r²SCAN relaxed. They are from PBE0 with 1/ε∞ of exact exchange, in one snapshot of PET-MAD's zero-point and 300 K vibrations. The channel's edges are HSE06's at r²SCAN's lattice, with the valence edge raised as spin–orbit coupling raises r²SCAN's. The code is our DFT code, but for the channel's lattice and spin–orbit shift and the glass's ε∞, which are VASP's.", "check_against_measurements": {"summary": "This method failed its check, against internal photoemission from one group on 12 channels and photoemission from seven groups on silicon. Between channels, a change in the insulator's conduction edge over the channel's valence edge was 0.68 eV off (root mean square), where 0.5 was allowed and predicting no change gives 0.70. A change of insulator was 0.69 eV off for electrons, against 0.64, and 0.87 for holes, against 0.92. Without silica, both were about twice as far off as predicting no change. Against internal photoemission, the conduction edges of insulators other than silica lay 0.5 eV too low on silicon, on average, and 0.5 eV too high on germanium. Barriers for holes were 0.7 eV too high on average, and Al₂O₃'s and HfO₂'s on silicon 0.9 to 2.3 eV too high. Nine of the alloy channels weren't compared, SiGe among them. The channel's gap, which the barrier for electrons subtracts, is unchecked, as are the density, the permittivity and the bonds.", "properties": {}}, "caveats": ["The potential feels no long-range field, and it sets where the ions near the interface end up, and so the interface's dipole. Melting eight pairs again in r²SCAN moved their mean barriers by up to 0.7 eV, and the standard errors leave that out.", "A stack has a gap if r²SCAN gives it over 0.3 eV at its one k-point. The others are averaged in, and the mean is unsound if they are the majority.", "By our own rule, a cell is partly crystallised if its cations' strongest Bragg peak is over half a perfect crystal's. Glassy ones have 0.15 to 0.4 of it, and some lie between.", "The hybrid's gaps of these glasses can miss those of real films by about 2 eV either way. Silica's is 9.9 eV against a measured 8.9 (Afanas'ev and Stesmans, 2000)."], "this_stack": {"electron_barrier_ev": 0.47, "hole_barrier_ev": 2.678, "r2scan_gap_at_one_k_point_ev": 1.14}, "mean_of_all_stacks": {"electron_barrier_ev": 0.044, "hole_barrier_ev": 3.104, "percent_with_a_gap": 80.0}, "partly_crystallised": false, "strongest_bragg_peak_of_the_cations": 0.158, "mean_atom_of_the_channel_faces": {"bonds_to_insulator_anions": 2.0, "bonds_to_insulator_cations": 0.0, "bonds_along_the_face": 0.0, "share_with_under_four_bonds": 0.0}, "largest_force_left_ev_angstrom": 0.075, "quench_ps": 15.6, "structure_from_learned_potential": {"lattice_angstrom": [[10.88, 0.0, 0.0], [0.0, 10.88, 0.0], [0.0, 0.0, 33.25]], "sites_fractional": [["Si", 0.0236, 0.0191, 0.4097], ["Si", 0.2303, 0.2298, 0.4068], ["Si", 0.9886, 0.4796, 0.4071], ["Si", 0.2824, 0.7708, 0.4117], ["Si", 0.4818, 0.9897, 0.4088], ["Si", 0.7828, 0.27, 0.4118], ["Si", 0.5214, 0.5263, 0.4127], ["Si", 0.7447, 0.721, 0.4115], ["Si", 0.1292, 0.3748, 0.367], ["Si", 0.3737, 0.1233, 0.3664], ["Si", 0.1288, 0.8703, 0.3711], ["Si", 0.3828, 0.6281, 0.3691], ["Si", 0.6263, 0.3737, 0.3732], ["Si", 0.8793, 0.1251, 0.3691], ["Si", 0.6344, 0.8763, 0.3732], ["Si", 0.8763, 0.6187, 0.3668], ["Si", 0.0012, 0.2504, 0.3268], ["Si", 0.2473, 0.9967, 0.3271], ["Si", 0.0017, 0.75, 0.3285], ["Si", 0.2543, 0.5041, 0.3281], ["Si", 0.5029, 0.2524, 0.3289], ["Si", 0.7512, 0.0007, 0.3291], ["Si", 0.5063, 0.7553, 0.3285], ["Si", 0.7464, 0.4956, 0.3277], ["Si", 0.125, 0.125, 0.2863], ["Si", 0.375, 0.375, 0.2863], ["Si", 0.125, 0.625, 0.2863], ["Si", 0.375, 0.875, 0.2863], ["Si", 0.625, 0.125, 0.2863], ["Si", 0.875, 0.375, 0.2863], ["Si", 0.625, 0.625, 0.2863], ["Si", 0.875, 0.875, 0.2863], ["Si", 0.0, 0.0, 0.2454], ["Si", 0.25, 0.25, 0.2454], ["Si", 0.0, 0.5, 0.2454], ["Si", 0.25, 0.75, 0.2454], ["Si", 0.5, 0.0, 0.2454], ["Si", 0.75, 0.25, 0.2454], ["Si", 0.5, 0.5, 0.2454], ["Si", 0.75, 0.75, 0.2454], ["Si", 0.125, 0.375, 0.2045], ["Si", 0.375, 0.125, 0.2045], ["Si", 0.125, 0.875, 0.2045], ["Si", 0.375, 0.625, 0.2045], ["Si", 0.625, 0.375, 0.2045], ["Si", 0.875, 0.125, 0.2045], ["Si", 0.625, 0.875, 0.2045], ["Si", 0.875, 0.625, 0.2045], ["Si", 0.0, 0.25, 0.1636], ["Si", 0.25, 0.0, 0.1636], ["Si", 0.0, 0.75, 0.1636], ["Si", 0.25, 0.5, 0.1636], ["Si", 0.5, 0.25, 0.1636], ["Si", 0.75, 0.0, 0.1636], ["Si", 0.5, 0.75, 0.1636], ["Si", 0.75, 0.5, 0.1636], ["Si", 0.125, 0.125, 0.1227], ["Si", 0.375, 0.375, 0.1227], ["Si", 0.125, 0.625, 0.1227], ["Si", 0.375, 0.875, 0.1227], ["Si", 0.625, 0.125, 0.1227], ["Si", 0.875, 0.375, 0.1227], ["Si", 0.625, 0.625, 0.1227], ["Si", 0.875, 0.875, 0.1227], ["Si", 0.0015, 0.997, 0.0799], ["Si", 0.2524, 0.2499, 0.0805], ["Si", 0.0061, 0.4964, 0.083], ["Si", 0.2452, 0.7561, 0.0809], ["Si", 0.4966, 0.0048, 0.0826], ["Si", 0.7463, 0.2518, 0.0822], ["Si", 0.4991, 0.5017, 0.0806], ["Si", 0.7506, 0.7504, 0.0813], ["Si", 0.133, 0.3785, 0.0398], ["Si", 0.38, 0.1301, 0.0383], ["Si", 0.123, 0.8757, 0.0347], ["Si", 0.3739, 0.6325, 0.0417], ["Si", 0.6221, 0.3741, 0.0392], ["Si", 0.8737, 0.1273, 0.0424], ["Si", 0.6209, 0.8801, 0.043], ["Si", 0.8841, 0.6232, 0.0434], ["Si", 0.9836, 0.2684, 0.0033], ["Si", 0.2766, 0.9871, 0.9973], ["Si", 0.0191, 0.7151, 0.9961], ["Si", 0.2426, 0.5242, 0.9991], ["Si", 0.5227, 0.2346, 0.994], ["Si", 0.7274, 0.0228, 0.0036], ["Si", 0.4789, 0.7767, 0.0013], ["Si", 0.781, 0.4754, 0.0058], ["O", 0.3284, 0.8803, 0.6458], ["Zn", 0.6027, 0.6515, 0.6905], ["Zn", 0.3573, 0.0633, 0.5526], ["O", 0.6037, 0.2602, 0.6081], ["Ta", 0.4778, 0.9604, 0.6699], ["Zn", 0.5981, 0.5776, 0.9352], ["Zn", 0.9005, 0.891, 0.93], ["O", 0.2698, 0.7727, 0.7611], ["Ta", 0.0429, 0.1065, 0.7134], ["Zn", 0.6996, 0.5541, 0.5507], ["O", 0.5317, 0.5197, 0.5424], ["O", 0.7573, 0.854, 0.8895], ["O", 0.4698, 0.6502, 0.8265], ["O", 0.7685, 0.9483, 0.9635], ["O", 0.5721, 0.0907, 0.539], ["O", 0.4974, 0.7885, 0.507], ["O", 0.1488, 0.9455, 0.8136], ["O", 0.0511, 0.6774, 0.6911], ["O", 0.2378, 0.0579, 0.9563], ["Zn", 0.8914, 0.9753, 0.6153], ["O", 0.0464, 0.2249, 0.5116], ["O", 0.7603, 0.219, 0.4571], ["Zn", 0.8158, 0.682, 0.6271], ["Zn", 0.6266, 0.8697, 0.934], ["O", 0.7836, 0.6303, 0.6853], ["Zn", 0.9461, 0.26, 0.6427], ["Zn", 0.809, 0.0593, 0.7682], ["Zn", 0.4062, 0.5375, 0.6307], ["O", 0.1553, 0.9694, 0.6926], ["Zn", 0.6745, 0.7892, 0.7714], ["O", 0.4559, 0.9133, 0.575], ["O", 0.8564, 0.8408, 0.6483], ["Zn", 0.8816, 0.569, 0.927], ["O", 0.1306, 0.6184, 0.9861], ["O", 0.3312, 0.4831, 0.9639], ["O", 0.5489, 0.7329, 0.9595], ["O", 0.3701, 0.102, 0.6457], ["O", 0.8841, 0.0951, 0.6869], ["O", 0.3823, 0.8822, 0.4225], ["Zn", 0.3314, 0.8472, 0.4959], ["O", 0.1989, 0.0935, 0.5834], ["Zn", 0.1668, 0.598, 0.4872], ["O", 0.0438, 0.3675, 0.5976], ["Zn", 0.8812, 0.3097, 0.4982], ["O", 0.2617, 0.7902, 0.8816], ["O", 0.0124, 0.4629, 0.8207], ["O", 0.887, 0.3767, 0.4235], ["O", 0.2817, 0.2766, 0.4499], ["O", 0.0997, 0.8838, 0.6129], ["O", 0.5577, 0.9864, 0.8975], ["O", 0.7677, 0.2411, 0.5363], ["Zn", 0.0964, 0.0507, 0.4988], ["O", 0.0231, 0.7066, 0.5098], ["O", 0.7166, 0.974, 0.586], ["Ta", 0.0668, 0.7943, 0.5567], ["O", 0.6652, 0.1685, 0.7503], ["O", 0.5172, 0.0703, 0.4489], ["Zn", 0.8952, 0.5782, 0.7906], ["Ta", 0.2016, 0.0175, 0.636], ["O", 0.8643, 0.2204, 0.7982], ["O", 0.0393, 0.9789, 0.9104], ["O", 0.9463, 0.7332, 0.9532], ["O", 0.2169, 0.065, 0.8713], ["O", 0.7161, 0.9371, 0.5013], ["O", 0.7408, 0.594, 0.8864], ["Zn", 0.428, 0.3862, 0.5442], ["Zn", 0.1185, 0.7035, 0.6409], ["O", 0.4591, 0.5001, 0.4555], ["O", 0.5999, 0.9383, 0.807], ["Ta", 0.6876, 0.9802, 0.8537], ["O", 0.3791, 0.8808, 0.9861], ["O", 0.0965, 0.1522, 0.6535], ["O", 0.0133, 0.2338, 0.8822], ["Zn", 0.724, 0.3189, 0.7806], ["Zn", 0.2021, 0.3169, 0.5031], ["O", 0.8222, 0.7414, 0.4532], ["O", 0.7074, 0.1492, 0.8707], ["O", 0.6327, 0.6261, 0.423], ["Zn", 0.7366, 0.9246, 0.6816], ["Zn", 0.8731, 0.1904, 0.8531], ["Zn", 0.8411, 0.7244, 0.8584], ["Zn", 0.8287, 0.4725, 0.7032], ["Zn", 0.9376, 0.4912, 0.5742], ["O", 0.2254, 0.2913, 0.9077], ["O", 0.5714, 0.8181, 0.6656], ["O", 0.4924, 0.2713, 0.9466], ["O", 0.8817, 0.3725, 0.9904], ["O", 0.8416, 0.9771, 0.8262], ["Ta", 0.1348, 0.1494, 0.9187], ["O", 0.2532, 0.7252, 0.4577], ["O", 0.7748, 0.8863, 0.7369], ["Zn", 0.3465, 0.7837, 0.5942], ["Ta", 0.1355, 0.8926, 0.8684], ["Zn", 0.9927, 0.3323, 0.7781], ["O", 0.7811, 0.5244, 0.6023], ["O", 0.6917, 0.7376, 0.5603], ["Zn", 0.8941, 0.7547, 0.7105], ["Zn", 0.9763, 0.8808, 0.795], ["O", 0.2174, 0.479, 0.5261], ["O", 0.2509, 0.4917, 0.8678], ["Zn", 0.4938, 0.617, 0.4959], ["O", 0.4425, 0.9752, 0.7247], ["O", 0.0041, 0.7862, 0.8563], ["Zn", 0.7273, 0.1864, 0.6947], ["O", 0.5481, 0.5141, 0.6584], ["Zn", 0.4206, 0.7032, 0.7711], ["O", 0.0114, 0.4834, 0.9038], ["Zn", 0.6742, 0.4171, 0.6333], ["Zn", 0.1294, 0.706, 0.7394], ["Zn", 0.1954, 0.4653, 0.5849], ["O", 0.3543, 0.389, 0.6014], ["O", 0.0351, 0.2005, 0.9637], ["O", 0.274, 0.0148, 0.4993], ["O", 0.9882, 0.9382, 0.5375], ["O", 0.2671, 0.63, 0.6144], ["Zn", 0.0497, 0.2009, 0.571], ["O", 0.6199, 0.0637, 0.6669], ["Zn", 0.2667, 0.935, 0.7382], ["Ta", 0.6119, 0.8786, 0.545], ["O", 0.041, 0.2711, 0.727], ["Ta", 0.613, 0.5602, 0.8446], ["O", 0.971, 0.7231, 0.7682], ["O", 0.0402, 0.5385, 0.4484], ["O", 0.5106, 0.508, 0.8917], ["O", 0.2066, 0.0997, 0.7548], ["Ta", 0.1018, 0.4008, 0.8659], ["O", 0.4018, 0.125, 0.8075], ["O", 0.6321, 0.4187, 0.8178], ["O", 0.6287, 0.126, 0.985], ["O", 0.9797, 0.0144, 0.7563], ["Zn", 0.3819, 0.1492, 0.4767], ["O", 0.1269, 0.1258, 0.4188], ["O", 0.7425, 0.5391, 0.9636], ["O", 0.5658, 0.6772, 0.7454], ["O", 0.987, 0.9801, 0.4555], ["Ta", 0.2345, 0.1188, 0.8105], ["O", 0.3579, 0.2369, 0.5281], ["O", 0.7982, 0.3332, 0.6684], ["Zn", 0.3286, 0.6432, 0.8619], ["Zn", 0.4259, 0.2464, 0.6218], ["O", 0.8841, 0.1439, 0.5987], ["O", 0.2346, 0.7907, 0.5461], ["Zn", 0.6622, 0.099, 0.4841], ["Zn", 0.5253, 0.0704, 0.7699], ["O", 0.003, 0.665, 0.5919], ["Zn", 0.3665, 0.4067, 0.9144], ["Zn", 0.9008, 0.6048, 0.4818], ["O", 0.8411, 0.4427, 0.758], ["O", 0.8535, 0.4837, 0.5201], ["Zn", 0.8772, 0.8813, 0.4877], ["Ta", 0.6989, 0.1505, 0.5758], ["O", 0.1652, 0.2716, 0.82], ["Zn", 0.574, 0.1535, 0.9141], ["O", 0.7366, 0.6682, 0.8134]]}, "structure_after_r2scan": {"lattice_angstrom": [[10.88, 0.0, 0.0], [0.0, 10.88, 0.0], [0.0, 0.0, 33.25]], "sites_fractional": [["Si", 0.018, 0.0195, 0.408], ["Si", 0.2257, 0.2315, 0.4058], ["Si", 0.9866, 0.4821, 0.4054], ["Si", 0.2794, 0.7737, 0.409], ["Si", 0.4756, 0.993, 0.4065], ["Si", 0.7803, 0.274, 0.4099], ["Si", 0.5197, 0.529, 0.4114], ["Si", 0.7403, 0.7248, 0.4103], ["Si", 0.1273, 0.3768, 0.3662], ["Si", 0.3691, 0.1266, 0.3651], ["Si", 0.1247, 0.8713, 0.3701], ["Si", 0.3815, 0.6298, 0.3682], ["Si", 0.6235, 0.3756, 0.3727], ["Si", 0.8755, 0.1269, 0.3683], ["Si", 0.6312, 0.8794, 0.3728], ["Si", 0.8734, 0.6219, 0.3664], ["Si", 0.0007, 0.2504, 0.3263], ["Si", 0.2455, 0.9967, 0.3264], ["Si", 0.0001, 0.7496, 0.3276], ["Si", 0.2545, 0.5043, 0.3274], ["Si", 0.502, 0.253, 0.3281], ["Si", 0.75, 0.0003, 0.3282], ["Si", 0.5059, 0.7559, 0.3279], ["Si", 0.746, 0.4958, 0.3273], ["Si", 0.125, 0.125, 0.2863], ["Si", 0.375, 0.375, 0.2863], ["Si", 0.125, 0.625, 0.2863], ["Si", 0.375, 0.875, 0.2863], ["Si", 0.625, 0.125, 0.2863], ["Si", 0.875, 0.375, 0.2863], ["Si", 0.625, 0.625, 0.2863], ["Si", 0.875, 0.875, 0.2863], ["Si", 0.0, 0.0, 0.2454], ["Si", 0.25, 0.25, 0.2454], ["Si", 0.0, 0.5, 0.2454], ["Si", 0.25, 0.75, 0.2454], ["Si", 0.5, 0.0, 0.2454], ["Si", 0.75, 0.25, 0.2454], ["Si", 0.5, 0.5, 0.2454], ["Si", 0.75, 0.75, 0.2454], ["Si", 0.125, 0.375, 0.2045], ["Si", 0.375, 0.125, 0.2045], ["Si", 0.125, 0.875, 0.2045], ["Si", 0.375, 0.625, 0.2045], ["Si", 0.625, 0.375, 0.2045], ["Si", 0.875, 0.125, 0.2045], ["Si", 0.625, 0.875, 0.2045], ["Si", 0.875, 0.625, 0.2045], ["Si", 0.0, 0.25, 0.1636], ["Si", 0.25, 0.0, 0.1636], ["Si", 0.0, 0.75, 0.1636], ["Si", 0.25, 0.5, 0.1636], ["Si", 0.5, 0.25, 0.1636], ["Si", 0.75, 0.0, 0.1636], ["Si", 0.5, 0.75, 0.1636], ["Si", 0.75, 0.5, 0.1636], ["Si", 0.125, 0.125, 0.1227], ["Si", 0.375, 0.375, 0.1227], ["Si", 0.125, 0.625, 0.1227], ["Si", 0.375, 0.875, 0.1227], ["Si", 0.625, 0.125, 0.1227], ["Si", 0.875, 0.375, 0.1227], ["Si", 0.625, 0.625, 0.1227], ["Si", 0.875, 0.875, 0.1227], ["Si", 0.0013, 0.9956, 0.0801], ["Si", 0.2522, 0.2491, 0.0806], ["Si", 0.0063, 0.4952, 0.0828], ["Si", 0.2451, 0.7546, 0.0812], ["Si", 0.4977, 0.0035, 0.0826], ["Si", 0.7465, 0.2495, 0.0824], ["Si", 0.4995, 0.5001, 0.0811], ["Si", 0.7516, 0.7489, 0.0814], ["Si", 0.1315, 0.3749, 0.0394], ["Si", 0.3771, 0.1261, 0.0385], ["Si", 0.1189, 0.8702, 0.0348], ["Si", 0.3729, 0.6289, 0.0424], ["Si", 0.6189, 0.3692, 0.0394], ["Si", 0.8717, 0.1234, 0.0424], ["Si", 0.6205, 0.8762, 0.0431], ["Si", 0.8802, 0.6184, 0.0431], ["Si", 0.9805, 0.2648, 0.0039], ["Si", 0.2736, 0.9805, 0.999], ["Si", 0.0174, 0.7057, 0.9961], ["Si", 0.243, 0.5206, 0.9997], ["Si", 0.5201, 0.2281, 0.9945], ["Si", 0.7255, 0.0185, 0.0034], ["Si", 0.4762, 0.7731, 0.0024], ["Si", 0.7769, 0.4691, 0.006], ["O", 0.3266, 0.8865, 0.6426], ["Zn", 0.5948, 0.6585, 0.6885], ["Zn", 0.3308, 0.072, 0.5505], ["O", 0.5876, 0.2682, 0.606], ["Ta", 0.4744, 0.9626, 0.6686], ["Zn", 0.584, 0.567, 0.9373], ["Zn", 0.8961, 0.8781, 0.9311], ["O", 0.2676, 0.7615, 0.7574], ["Ta", 0.0454, 0.0979, 0.7156], ["Zn", 0.6869, 0.5644, 0.5475], ["O", 0.5182, 0.5324, 0.5402], ["O", 0.7514, 0.8436, 0.8892], ["O", 0.4658, 0.6416, 0.8262], ["O", 0.7655, 0.9441, 0.9629], ["O", 0.5676, 0.1151, 0.5315], ["O", 0.4814, 0.7968, 0.502], ["O", 0.1447, 0.93, 0.815], ["O", 0.0413, 0.6902, 0.6905], ["O", 0.2331, 0.0491, 0.9576], ["Zn", 0.8641, 0.9572, 0.5959], ["O", 0.0352, 0.2363, 0.5089], ["O", 0.7569, 0.2273, 0.456], ["Zn", 0.8112, 0.6833, 0.6275], ["Zn", 0.6235, 0.8614, 0.9349], ["O", 0.778, 0.6313, 0.6851], ["Zn", 0.9078, 0.2186, 0.647], ["Zn", 0.8061, 0.0509, 0.7645], ["Zn", 0.398, 0.5458, 0.6291], ["O", 0.1597, 0.9706, 0.692], ["Zn", 0.6672, 0.7838, 0.7705], ["O", 0.4393, 0.9308, 0.5682], ["O", 0.845, 0.8494, 0.6404], ["Zn", 0.874, 0.554, 0.9278], ["O", 0.1312, 0.6133, 0.9852], ["O", 0.333, 0.4803, 0.9643], ["O", 0.5441, 0.7264, 0.9605], ["O", 0.3612, 0.1065, 0.6441], ["O", 0.8688, 0.0994, 0.6939], ["O", 0.3761, 0.8866, 0.4204], ["Zn", 0.3147, 0.8569, 0.4928], ["O", 0.18, 0.1043, 0.5837], ["Zn", 0.167, 0.6005, 0.4844], ["O", 0.0409, 0.3798, 0.5898], ["Zn", 0.8696, 0.3236, 0.4961], ["O", 0.257, 0.77, 0.8827], ["O", 0.0063, 0.4487, 0.8203], ["O", 0.8847, 0.3795, 0.4216], ["O", 0.2744, 0.2803, 0.4491], ["O", 0.1062, 0.8805, 0.6111], ["O", 0.554, 0.9781, 0.8979], ["O", 0.7637, 0.2693, 0.5386], ["Zn", 0.0986, 0.0836, 0.4862], ["O", 0.0257, 0.7034, 0.5083], ["O", 0.6902, 0.9862, 0.5808], ["Ta", 0.0574, 0.7874, 0.5561], ["O", 0.6539, 0.1629, 0.7523], ["O", 0.5077, 0.0768, 0.4462], ["Zn", 0.889, 0.5658, 0.7909], ["Ta", 0.194, 0.0198, 0.6344], ["O", 0.8615, 0.2071, 0.7963], ["O", 0.0365, 0.964, 0.9116], ["O", 0.9419, 0.7199, 0.9533], ["O", 0.2135, 0.0483, 0.8726], ["O", 0.7018, 0.944, 0.4962], ["O", 0.7339, 0.5816, 0.8863], ["Zn", 0.4086, 0.4022, 0.5419], ["Zn", 0.1154, 0.712, 0.641], ["O", 0.454, 0.501, 0.4536], ["O", 0.5976, 0.926, 0.8067], ["Ta", 0.6805, 0.9706, 0.8543], ["O", 0.3771, 0.8765, 0.9866], ["O", 0.0742, 0.1412, 0.6548], ["O", 0.0078, 0.2161, 0.8821], ["Zn", 0.7199, 0.3084, 0.7831], ["Zn", 0.1925, 0.3263, 0.5018], ["O", 0.8198, 0.7496, 0.4515], ["O", 0.7023, 0.1399, 0.8697], ["O", 0.6311, 0.6279, 0.4231], ["Zn", 0.7542, 0.9438, 0.6784], ["Zn", 0.8757, 0.1607, 0.8505], ["Zn", 0.8348, 0.7119, 0.8594], ["Zn", 0.8109, 0.4707, 0.7029], ["Zn", 0.9201, 0.4902, 0.5718], ["O", 0.2185, 0.2767, 0.9083], ["O", 0.561, 0.8194, 0.6629], ["O", 0.489, 0.2643, 0.9468], ["O", 0.8798, 0.3693, 0.9897], ["O", 0.839, 0.9747, 0.8274], ["Ta", 0.1272, 0.1353, 0.9201], ["O", 0.2479, 0.7287, 0.4549], ["O", 0.765, 0.8818, 0.7344], ["Zn", 0.3355, 0.7959, 0.5904], ["Ta", 0.1335, 0.8752, 0.87], ["Zn", 0.9872, 0.3233, 0.7776], ["O", 0.7672, 0.5334, 0.6], ["O", 0.6753, 0.7485, 0.5543], ["Zn", 0.8841, 0.753, 0.7128], ["Zn", 0.9705, 0.871, 0.7976], ["O", 0.2277, 0.487, 0.5235], ["O", 0.2428, 0.4758, 0.8681], ["Zn", 0.4793, 0.6244, 0.4927], ["O", 0.4386, 0.9733, 0.7236], ["O", 0.9972, 0.7744, 0.8565], ["Zn", 0.7019, 0.1937, 0.697], ["O", 0.5388, 0.5195, 0.6572], ["Zn", 0.4153, 0.692, 0.7722], ["O", 0.0013, 0.4678, 0.9031], ["Zn", 0.6617, 0.422, 0.6304], ["Zn", 0.1188, 0.7028, 0.74], ["Zn", 0.187, 0.478, 0.5827], ["O", 0.3434, 0.3983, 0.6003], ["O", 0.0297, 0.1932, 0.9642], ["O", 0.263, 0.0264, 0.4958], ["O", 0.9472, 0.9163, 0.543], ["O", 0.26, 0.6389, 0.6124], ["Zn", 0.0314, 0.2118, 0.5699], ["O", 0.6169, 0.066, 0.6656], ["Zn", 0.2669, 0.9256, 0.7376], ["Ta", 0.5948, 0.8872, 0.5388], ["O", 0.0512, 0.2614, 0.7291], ["Ta", 0.6084, 0.5523, 0.8445], ["O", 0.962, 0.7134, 0.7693], ["O", 0.038, 0.5378, 0.4474], ["O", 0.495, 0.5109, 0.892], ["O", 0.2001, 0.085, 0.7569], ["Ta", 0.0951, 0.3858, 0.8661], ["O", 0.3977, 0.1083, 0.8092], ["O", 0.6261, 0.4082, 0.8191], ["O", 0.6271, 0.1213, 0.984], ["O", 0.9765, 0.994, 0.7548], ["Zn", 0.3829, 0.1612, 0.4769], ["O", 0.1215, 0.1268, 0.4196], ["O", 0.7326, 0.529, 0.9635], ["O", 0.559, 0.6737, 0.7441], ["O", 0.9806, 0.9833, 0.4546], ["Ta", 0.231, 0.1024, 0.813], ["O", 0.3449, 0.2442, 0.5279], ["O", 0.777, 0.3315, 0.6682], ["Zn", 0.3375, 0.6214, 0.8685], ["Zn", 0.4088, 0.2518, 0.6186], ["O", 0.8686, 0.1421, 0.5957], ["O", 0.2253, 0.7999, 0.543], ["Zn", 0.6545, 0.1069, 0.4787], ["Zn", 0.5192, 0.0594, 0.7705], ["O", 0.9979, 0.6622, 0.5917], ["Zn", 0.359, 0.3883, 0.917], ["Zn", 0.8987, 0.6127, 0.4789], ["O", 0.834, 0.4322, 0.7571], ["O", 0.8397, 0.4977, 0.5172], ["Zn", 0.8662, 0.89, 0.487], ["Ta", 0.683, 0.1656, 0.5716], ["O", 0.1616, 0.2553, 0.8213], ["Zn", 0.5767, 0.1461, 0.9149], ["O", 0.7308, 0.6588, 0.813]]}, "definitions": "The barrier for holes is the channel's valence edge less the insulator's, and that for electrons is the insulator's conduction edge less the channel's. By our own rule, the glass's valence edge passes over one filled level for every 20 anions, which in oxides usually puts it 0.2 to 0.7 eV under the highest, and with nitrogen can put it further. Its conduction edge passes over up to as many empty levels that are spread over fewer than ten atoms.", "run_times": ["r²SCAN and HSE06 on the channel's crystal in our DFT code (8 atoms): 26 s on 16 vCPUs (Intel Xeon).", "melt, quench and vibrations of the glass with PET-MAD, 6 runs (115 atoms): 2,824 to 3,117 s each on 4 vCPUs (AMD EPYC).", "r²SCAN relaxation of the glass in our DFT code, 6 runs (115 atoms): 147 to 1,244 s each on 16 vCPUs (AMD EPYC, Intel Xeon).", "levels of the glass in our DFT code, once with HSE06 and twice with dielectric-dependent PBE0, 6 runs (115 atoms): 307 to 850 s each on 16 vCPUs (AMD EPYC, Intel Xeon).", "melt and quench of the insulator on the channel with PET-MAD, 10 runs (242 atoms): 612 to 1,762 s each on 16 vCPUs (AMD EPYC, Intel Xeon).", "r²SCAN relaxation of the stack in our DFT code, 10 runs (242 atoms): 184 to 852 s each on 16 vCPUs (AMD EPYC, Intel Xeon)."]}